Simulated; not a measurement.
{"formula": "La3Cr4AmO12", "space_group": "Pm", "property": "magnetic ground state among collinear orders", "method": {"name": "r²SCAN+U (U = 1 eV on Cr)", "program": "dft", "known_error": "On oxides and halides with a U in our tests, it told rightly whether a magnet has a net moment or is an antiferromagnet in 158 of 184, missed measured ordered moments by 0.3 μB on average, and gave an order to 10 of 11 that really have none."}, "notes": ["The moments are spins alone, and a site's is that within a sphere whose radius is about 0.4 of its atom's shortest bond.", "A label such as Cr1 counts that element's sites, in the structure's order.", "The values with spin–orbit coupling rest on a further run, with no atom moved and the spins started along c. All the others leave it out.", "Nearly all the compounds of Am from which the hull is built are copies of like elements' compounds, so a missing competing phase is likelier than usual.", "A partly filled 5f shell has several states in r²SCAN, and a calculation can end in one that is up to 0.1 eV per atom above the lowest, with another gap and another ranking of the magnetic orders. In our tests against measurement, r²SCAN bound trivalent americium too weakly, by about 0.8 eV for each Am atom, and tetravalent by 0.4. So it can make americium divalent where it really isn't.", "The moments on americium are the spins alone, without the orbital moment. In trivalent americium, the usual kind, the orbital moment cancels the spin, so americium may really have no moment.", "The fillings of the 5f orbitals in these states weren't compared, so some of the difference between them may not be a coupling of the spins.", "r²SCAN puts the filled 5f levels of americium too high and the empty ones too low, so the real gap may be much wider than r²SCAN's, as it was by 1.5 to 2 eV in our tests of three dioxides.", "With spin–orbit coupling a gap in r²SCAN+U is usually too narrow, so it needn't be nearer the real one than the gap without."], "caution": "Some of these results are doubtful; see the notes after them.", "values": {"magnetic_order": "ferrimagnetic", "kind_of_order_is_decided_in_this_method": false, "net_moment_μB_per_formula_unit": 6.0, "magnetisation_T": 0.3, "site_moments_μB": {"Cr1": [2.37, -2.37], "Cr2": [2.36, -2.36], "Am": 5.47}, "with_spin_orbit": {"sizes_of_spin_moments_μB": {"Cr": 2.36, "Am": 5.27}, "net_spin_moment_μB_per_formula_unit": 5.83}, "without_it_on_the_same_k_points": {"sizes_of_spin_moments_μB": {"Cr": 2.36, "Am": 5.47}, "net_spin_moment_μB_per_formula_unit": 6.0}, "list_of_orders": [{"order": "the ground state's order (spins opposed in half of the Am–Cr2 pairs at 3.22 Å, half of the Am–Cr1 pairs at 3.35 Å, all of the Cr1–Cr1 pairs at 3.87 Å, all of the Cr2–Cr2 pairs at 3.88 Å, all of the Cr1–Cr2 pairs at 3.89 Å and all of the Cr2–Cr2 pairs at 3.91 Å)", "energy_meV_per_magnetic_atom": -50}, {"order": "spins opposed in all of the Am–Cr2 pairs at 3.22 Å, none of the Am–Cr1 pairs at 3.35 Å, none of the Cr1–Cr1 pairs at 3.87 Å, none of the Cr2–Cr2 pairs at 3.88 Å, all of the Cr1–Cr2 pairs at 3.89 Å and all of the Cr2–Cr2 pairs at 3.91 Å", "energy_meV_per_magnetic_atom": -44}, {"order": "spins opposed in none of the Am–Cr2 pairs at 3.22 Å, all of the Am–Cr1 pairs at 3.35 Å, none of the Cr1–Cr1 pairs at 3.87 Å, none of the Cr2–Cr2 pairs at 3.88 Å, all of the Cr1–Cr2 pairs at 3.89 Å and all of the Cr2–Cr2 pairs at 3.91 Å", "energy_meV_per_magnetic_atom": -42}, {"order": "Am opposed to Cr (spins opposed in all of the Am–Cr2 pairs at 3.22 Å, all of the Am–Cr1 pairs at 3.35 Å, none of the Cr1–Cr1 pairs at 3.87 Å, none of the Cr2–Cr2 pairs at 3.88 Å, none of the Cr1–Cr2 pairs at 3.89 Å and none of the Cr2–Cr2 pairs at 3.91 Å)", "energy_meV_per_magnetic_atom": -9.9}, {"order": "parallel spins", "energy_meV_per_magnetic_atom": 0}]}, "structure": {"cell": {"a": 5.484, "b": 7.778, "c": 5.494, "beta": 90.24}, "sites": [["La", "1a", 0, 0, 0], ["La", "1a", 0.4898, 0, 0.4985], ["La", "1b", 0.4991, 0.5, 0.5579], ["Cr", "2c", 0.4947, 0.2515, 0.0287], ["Cr", "2c", 0.995, 0.2514, 0.53], ["Am", "1b", 0.9909, 0.5, 0.0631], ["O", "1a", 0.5601, 0, 0.0399], ["O", "1a", 0.9287, 0, 0.54], ["O", "1b", 0.0598, 0.5, 0.5148], ["O", "1b", 0.4186, 0.5, 0.0161], ["O", "2c", 0.2074, 0.2188, 0.2419], ["O", "2c", 0.2826, 0.2142, 0.7417], ["O", "2c", 0.7094, 0.2861, 0.3145], ["O", "2c", 0.7852, 0.2888, 0.8201]], "relaxed_in": "r²SCAN+U (U = 1 eV on Cr)", "starting_structure": "a guess, made by putting other elements into another crystal's structure, with its cell estimated from like compounds, by learned potentials and a fit to DFT's volumes"}, "ground_state": {"method": "r²SCAN+U", "program": "dft", "energy_above_hull_meV_per_atom": 4}, "notes_on_the_results": {"notes": ["By their coarse meshes of k-points, the list's energies can be several meV off.", "The magnetic order is undecided, since most of the net moment is that of Am spins, alone or in chains or layers, on which the other spins' couplings largely cancel, and no order was obtained that differs only in that these alternate. The values are for the one that ends lowest. Spins are opposed in half of the Am–Cr2 pairs at 3.21 Å and in half of the Am–Cr1 pairs at 3.34 Å. The pairs that O bridges at over 140° are Cr–O–Cr at 3.88 Å (155 to 159°) and 3.91 Å (159°), all opposed; and Am–O–Am at 5.49 Å (164°), all parallel.", "This is the lowest state found from 39 collinear starts. The list's distances and energies, per Cr or Am atom, are from rougher runs with fewer k-points, on the structure relaxed from parallel spins. With the two compared states relaxed and with the full k-points, this state lies 52 meV per Cr or Am atom below parallel spins. The list leaves out further states, from −36 up."]}}